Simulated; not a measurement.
{"formula": "Ca2MgMoN4", "space_group": "Pmn2_1", "property": "effective masses", "method": {"name": "r²SCAN without spin–orbit coupling or phonons, as the bare bands' conductivity masses, averaged over each edge's carriers at 300 K", "program": "The DFT code and BoltzTraP2 26.3.1", "known_error": "In our tests against HSE06 with spin–orbit coupling, r²SCAN's mean masses were 8% off for the electrons of 12 semiconductors and 13% off for the holes of nine, which were mostly too light."}, "notes": ["A carrier's mass is the harmonic mean over directions.", "The distance to the next band is the least at one k-point, among the states within 0.1 eV of the edge.", "Coordinates of k are in the reciprocal axes of the conventional cell.", "The remaining notes are on the crystal's structure and ground state.", "The gap in r²SCAN is typically 20 to 30% too narrow, by our tests."], "caution": "Some of these results are doubtful; see the notes after them.", "structure": {"cell": {"a": 7.074, "b": 6.424, "c": 5.386}, "sites": [["Ca", "4b", 0.2469, 0.1761, 0], ["Mg", "2a", 0, 0.3477, 0.4823], ["Mo", "2a", 0, 0.6615, 0.973], ["N", "2a", 0, 0.3949, 0.1008], ["N", "2a", 0, 0.6385, 0.635], ["N", "4b", 0.2274, 0.8066, 0.0479]], "relaxed_in": "r²SCAN", "starting_structure": "a calculated one from the Alexandria database"}, "values": {"electron_mass_mₑ": 2.2, "electron_masses_by_direction_mₑ": {"along a": 1.3, "along b": 3.1, "along c": 3.9}, "electron_density_of_states_mass_mₑ": 3.7, "effective_density_of_conduction_states_at_300_K_per_cm3": 1.8e+20, "conduction_bottom_at": "near k = (0, 0.5, 0.17)", "distance_to_the_next_conduction_band_eV": 0.19, "hole_mass_mₑ": 2.5, "hole_masses_by_direction_mₑ": {"along b": 1.6, "along c": 2.2, "along a": 11}, "hole_density_of_states_mass_mₑ": 3.3, "effective_density_of_valence_states_at_300_K_per_cm3": 1.5e+20, "valence_top_at": "zone-boundary point k = (0, 0.5, 0)", "distance_to_the_next_valence_band_eV": 0.0}, "ground_state": {"method": "r²SCAN", "program": "dft", "energy_above_hull_meV_per_atom": 35, "magnetic_order": "none"}, "notes_on_the_results": {"notes": ["HSE06 puts the conduction bottom near k = (0, 0.33, 0), so the electrons' masses may differ from these."]}, "run_times": {"this_property": ["r²SCAN single point with band energies, 5 runs (16 atoms, 48 k-points): from 13 s (bands at 54 k-points) to 30 s (bands at 263 k-points) on 16 vCPUs (AMD EPYC), summing to 1.8 min.", "r²SCAN single point with band energies, 2 runs (16 atoms, 48 k-points): 11 s (bands at 1 k-point) and 15 s (bands at 4 k-points) on 4 vCPUs (AMD EPYC).", "BoltzTraP2, band interpolation and Boltzmann transport (16 atoms, 7 bands, 549 irreducible k-points): 27 s on 4 vCPUs (AMD EPYC).", "Together these used 32 vCPU-minutes."]}}